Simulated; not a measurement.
{"formula": "CaAuP", "space_group": "Pnma", "property": "effective masses", "method": {"name": "r²SCAN without spin–orbit coupling or phonons, as the bare bands' conductivity masses, averaged over each edge's carriers at 300 K", "program": "The DFT code and BoltzTraP2 26.3.1", "known_error": "In our tests against HSE06 with spin–orbit coupling, r²SCAN's mean masses were 8% off for the electrons of 12 semiconductors and 13% off for the holes of nine, which were mostly too light."}, "notes": ["A carrier's mass is the harmonic mean over directions.", "The distance to the next band is the least at one k-point, among the states within 0.1 eV of the edge.", "Spin–orbit coupling on its heavy atoms can change the masses markedly.", "Coordinates of k are in the reciprocal axes of the conventional cell."], "caution": "Some of these results are doubtful; see the notes after them.", "structure": {"cell": {"a": 7.733, "b": 5.695, "c": 6.249}, "sites": [["Ca", "4c", 0.1701, 0.25, 0.1316], ["Au", "4c", 0.0225, 0.25, 0.676], ["P", "4c", 0.3089, 0.25, 0.5508]], "relaxed_in": "r²SCAN", "starting_structure": "a calculated one from the Alexandria database"}, "values": {"electron_mass_mₑ": 0.31, "electron_masses_by_direction_mₑ": {"along a": 0.16, "along c": 0.5, "along b": 0.7}, "electron_density_of_states_mass_mₑ": 0.59, "effective_density_of_conduction_states_at_300_K_per_cm3": 1.1e+19, "conduction_bottom_at": "near k = (0, 0, 0.22)", "distance_to_the_next_conduction_band_eV": 0.49, "hole_mass_mₑ": 0.8, "hole_masses_by_direction_mₑ": {"along a": 0.39, "along b": 1.0, "along c": 4.9}, "hole_density_of_states_mass_mₑ": 2.1, "effective_density_of_valence_states_at_300_K_per_cm3": 7.5e+19, "valence_top_at": "Γ", "distance_to_the_next_valence_band_eV": 0.0}, "ground_state": {"method": "r²SCAN", "program": "dft", "energy_above_hull_meV_per_atom": 104, "magnetic_order": "none"}, "notes_on_the_results": {"notes": ["HSE06 puts the valence top near k = (0, 0.11, 0.5), so the holes' masses may differ from these.", "With spin–orbit coupling the valence top is at a point near k = (0, 0.15, 0.5), so the holes' masses may differ from these.", "The remaining notes are on the crystal's structure and ground state.", "The crystal lies 104 meV per atom above another structure of this formula, a measured one (COD 1510061) in space group P6_3/mmc.", "At its size, the gap in r²SCAN is typically 20 to 40% too narrow, by our tests, and can be under half the real one."]}, "run_times": {"this_property": ["r²SCAN single point with band energies, 2 runs (12 atoms, 96 k-points): 6 s (bands at 1 k-point) and 11 s (bands at 45 k-points) on 4 vCPUs (AMD EPYC).", "r²SCAN single point with band energies, 5 runs (12 atoms, 96 k-points): from 8 s (bands at 251 k-points) to 32 s (bands at 320 k-points) on 16 vCPUs, summing to 89 s.", "BoltzTraP2, band interpolation and Boltzmann transport (12 atoms, 6 bands, 780 irreducible k-points): 21 s on 4 vCPUs (Intel Xeon).", "Together these used 26 vCPU-minutes."]}}